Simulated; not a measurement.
{"formula": "Tl3CuNb2Se12", "space_group": "P2_1/c", "property": "an insulator's band gap by Slater's half-occupation idea, a semilocal stand-in for GW", "method": {"name": "the DFT-1/2 method, starting from the crystal as relaxed in r²SCAN+rVV10", "program": "VASP 6.6.1; Quantum ESPRESSO 7.5 for the free atoms' tabulated potentials", "run_in": "PBEsol-1/2", "in_general": "Ferreira, Marques and Teles's method (2008) adds to PBEsol the change in an atom's potential on losing half an electron, cut off to give the widest gap. It is self-consistent, without spin–orbit coupling. Against Tran and Blaha's measured gaps (2017), ours average 0.3 eV too wide for 32 semiconductors (at worst 1.0), and too narrow for five wide-gap oxides (0.5), seven wide-gap halides (1.0), and copper(I) oxide and halides (0.9). Quantum ESPRESSO's atomic code gives that change in the potential, and VASP the levels. Our own scripts trim the change, add it to the PAW data, choose the shells and radii, and find the band edges.", "caveats": ["Its base functional and its rule for d shells were kept here partly because the alternatives overshot measured gaps further, and this crystal may have been among those compared."]}, "caution": "Some of these results are doubtful; see the notes after them.", "values": {"band_gap_in_PBEsol-1/2_in_eV": 1.04, "excess_of_the_least_direct_gap_over_the_band_gap_in_PBEsol-1/2_in_eV": 0.05}, "structure": {"cell": {"a": 9.583, "b": 13.257, "c": 16.919, "beta": 117.73}, "sites": [["Tl", "4e", 0.1108, 0.0908, 0.2341], ["Tl", "4e", 0.2436, 0.5778, 0.9962], ["Tl", "4e", 0.3287, 0.1175, 0.8513], ["Cu", "4e", 0.1073, 0.188, 0.4279], ["Nb", "4e", 0.216, 0.7251, 0.2212], ["Nb", "4e", 0.4083, 0.2235, 0.5839], ["Se", "4e", 0.0032, 0.6407, 0.6309], ["Se", "4e", 0.0007, 0.1116, 0.0167], ["Se", "4e", 0.0615, 0.7059, 0.7992], ["Se", "4e", 0.0824, 0.564, 0.1585], ["Se", "4e", 0.1276, 0.2285, 0.573], ["Se", "4e", 0.3325, 0.7209, 0.6189], ["Se", "4e", 0.3512, 0.6587, 0.3947], ["Se", "4e", 0.3626, 0.6019, 0.8239], ["Se", "4e", 0.3606, 0.158, 0.4379], ["Se", "4e", 0.394, 0.0834, 0.0632], ["Se", "4e", 0.3895, 0.0662, 0.6698], ["Se", "4e", 0.4964, 0.6784, 0.2456]], "relaxed_in": "r²SCAN+rVV10", "starting_structure": "a measured one from the Crystallography Open Database"}, "notes_on_the_results": {"notes": ["Band gap in PBEsol-1/2, by VASP, on the structure that r²SCAN+rVV10 gave: 1.04 eV, indirect, from a point near k = (0.28, 0, −0.68) to a point near k = (0.5, 0.45, 0). At their nearest, the two edges' k-points lie 0.26 Å⁻¹ apart. The least direct gap is 1.09 eV, at a point near k = (0.5, 0.34, 0). Here k is in the reciprocal axes of the conventional cell.", "In plain PBEsol, the valence top's projection on the atoms' orbitals is 72% Se p and 11% Cu d. A quarter of an electron was taken from Se 4p, since its atoms are bonded to corrected atoms and share the hole with them.", "The radius was scanned on a coarser k-mesh, where plain PBEsol gives a gap of 0.92 eV. With Se 4p's potential cut off at 1.42, 1.66 and 1.94 Å, the gap is 1.02, 1.06 and 1.03 eV, so 1.67 Å was taken, at the peak of a curve through those.", "With the correction, the projection is 62% Se p and 22% Cu d at the valence top, and 59% Se p and 22% Nb d at the conduction bottom. Both edges have much Se p in them. The correction lowers all of a shell's orbitals alike, so the method is unreliable for such a gap.", "Band gap in r²SCAN+rVV10 itself, by our DFT code in the ground state: 1.16 eV, indirect, from a point near k = (0, 0.33, 0) to a point near k = (0.5, 0.45, 0)."], "on_the_method": {"caveats": ["With the correction, the projection is 62% Se p and 22% Cu d at the valence top, and 59% Se p and 22% Nb d at the conduction bottom. Both edges have much Se p in them. The correction lowers all of a shell's orbitals alike, so the method is unreliable for such a gap."]}}, "run_times": {"this_calculation": ["VASP, PBEsol-1/2 ground state and band-edge search, with the coarser runs that choose the correction (72 atoms, 6 k-points): 9.6 h on 60 vCPUs (AMD EPYC)."]}}